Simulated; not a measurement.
{"formula": "C6H5N3OS", "space_group": "P2_1", "property": "orbital make-up of the electronic states", "method": {"name": "r²SCAN+rVV10, with Löwdin's projections of the states", "program": "our DFT code", "known_error": "In our tests on 61 crystals, our DFT code and VASP agreed within 0.05 eV on a centre and 1 point on a share nine times in ten, but another choice of orbitals often changes a share by 10 to 60% of itself, and typically moves a centre by 0.1 eV, or by 0.3 for an early metal's d and 0.7 for a metal's p."}, "notes": ["Our DFT code projects the states on free atoms' orbitals, made orthogonal by Löwdin's method, and our own script averages over energy, so counts and shares are approximate.", "A shell's centre is the mean energy of the middle 80% of its filled states, over all its element's atoms, and its marks are the means around their 10% and 90% points. Its count includes its share of the bonds, so a formally empty shell has one too.", "What a shell has below the lowest energy that is counted, as in the 2s bands of N, O and F, is left out, so its count can be short.", "Energies are from the valence-band top, and states are counted down to −12 eV. A shell may have gaps between its marks, so its centre is a mean and needn't be a level. Weight in a distant band can pull a mark far out, and the centre too.", "The shares of the highest filled and the lowest empty state are means over any states that are degenerate with them. Those within 0.3 eV can differ, since a flatter band nearby can outweigh that state.", "The rest of the states lies in shells that aren't named, such as most elements' outer s, or in no orbital, as between the atoms.", "The remaining notes are on the crystal's structure and ground state.", "In a crystal of molecules, the gap in r²SCAN+rVV10 was typically 35 to 45% narrower than by G₀W₀ in our tests."], "values": {"filled_shells": {"C 2p": {"electrons_per_atom": 2.6, "centre_eV": -5.44, "lower_mark_eV": -9.9, "upper_mark_eV": -1.1}, "H 1s": {"electrons_per_atom": 0.7, "centre_eV": -5.59, "lower_mark_eV": -9.4, "upper_mark_eV": -2.8}, "O 2p": {"electrons_per_atom": 4.6, "centre_eV": -2.77, "lower_mark_eV": -6.1, "upper_mark_eV": -0.1}, "N 2p": {"electrons_per_atom": 3.4, "centre_eV": -4.31, "lower_mark_eV": -9.4, "upper_mark_eV": -1.2}, "S 3p": {"electrons_per_atom": 3.5, "centre_eV": -3.83, "lower_mark_eV": -8.7, "upper_mark_eV": -0.2}}, "shares_within_0.3_eV_of_the_valence_band_top_percent": {"O 2p": 35, "C 2p": 31, "S 3p": 18, "N 2p": 11, "H 1s": 1, "the rest": 4}, "shares_within_0.3_eV_of_the_conduction_band_bottom_percent": {"C 2p": 43, "N 2p": 24, "O 2p": 14, "S 3p": 14, "the rest": 4}, "shares_of_the_highest_filled_state_percent": {"C 2p": 39, "S 3p": 27, "O 2p": 22, "N 2p": 9, "H 1s": 1, "the rest": 2}, "shares_of_the_lowest_empty_state_percent": {"C 2p": 44, "N 2p": 23, "S 3p": 17, "O 2p": 13, "the rest": 4}}, "structure": {"cell": {"a": 7.762, "b": 3.676, "c": 11.362, "beta": 97.47}, "sites": [["C", "2a", 0.0006, 0, 0.3428], ["C", "2a", 0.181, 0.13, 0.3609], ["C", "2a", 0.204, 0.9296, 0.1514], ["C", "2a", 0.2721, 0.0797, 0.2607], ["C", "2a", 0.4324, 0.8435, 0.6641], ["C", "2a", 0.4627, 0.0837, 0.1347], ["H", "2a", 0.0706, 0.5248, 0.5809], ["H", "2a", 0.3294, 0.9609, 0.7085], ["H", "2a", 0.3788, 0.6406, 0.5997], ["H", "2a", 0.417, 0.6372, 0.901], ["H", "2a", 0.4949, 0.0531, 0.6174], ["O", "2a", 0.2417, 0.2752, 0.4559], ["N", "2a", 0.0854, 0.3584, 0.7516], ["N", "2a", 0.3231, 0.9328, 0.0738], ["N", "2a", 0.4394, 0.1775, 0.2465], ["S", "2a", -0.0077, 0.7845, 0.1234]], "relaxed_in": "r²SCAN+rVV10", "starting_structure": "a measured one from the Crystallography Open Database"}, "ground_state": {"method": "r²SCAN+rVV10", "program": "our DFT code", "energy_above_hull_meV_per_atom": 270, "magnetic_order": "none"}, "notes_on_the_results": {"notes": ["The remaining notes are on the crystal's structure and ground state.", "Its volume ends 8% smaller than in the measured structure from which it began. The calculation leaves out thermal and zero-point expansion."]}, "run_times": {"this_property": ["Our DFT code, r²SCAN+rVV10 single point with density of states (32 atoms, 84 k-points, 600-point k-mesh for the density of states): 59 s on 16 vCPUs (AMD EPYC)."]}}